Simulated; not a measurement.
{"formula": "BaMoO4", "space_group": "I4_1/amd", "property": "spin–orbit splittings at the band edges", "method": {"name": "r²SCAN with spin–orbit coupling", "program": "dft", "known_error": "In our tests on 11 semiconductors with no atom heavier than tellurium, r²SCAN's split-off energies were typically 5% under the measured ones (in Carrier and Wei, arXiv:cond-mat/0403409), while its gaps are usually too narrow, and its spin splittings have had only one test against measurement (Sakano et al., arXiv:1205.3005)."}, "notes": ["The bands, and so the gap, were made self-consistent with spin–orbit coupling, with no atom moved.", "The crystal has an inversion, which with time reversal keeps every level twofold, so no band's spins are split.", "Coordinates of k are in the reciprocal axes of the conventional cell.", "The remaining notes are on the crystal's structure and ground state.", "In a wide-gap oxide of Ti, V, Nb, Ta, Mo or W, the gap in r²SCAN is typically 0 to 15% below the measured edge of absorption, by our tests."], "caution": "The crystal's structure or ground state is in some doubt; see the notes after the results.", "values": {"r²SCAN_gap_without_the_coupling_eV": 4.36, "r²SCAN_gap_with_the_coupling_eV": 4.36, "valence_top_at": "near k = (0, 0, 0.39)", "conduction_bottom_at": "Γ", "valence_spin_splitting_meV": 0, "valence_spin_splitting_coefficient_α_eV_Å": 0, "conduction_spin_splitting_meV": 0, "conduction_spin_splitting_coefficient_α_eV_Å": 0}, "measured": ["Measured on BaMoO4 (scheelite, I41/a): optical gap 4.47 eV (powder, ball-milled 30 min at 850 rpm, crystallite size 27 nm, UV-Vis absorption).", "Measured on BaMoO4 (I41/a): optical gap 4.43 eV (at an unstated temperature, by optical absorption, on a single crystal)."], "structure": {"origin_choice": 2, "cell": {"a": 8.018, "c": 7.14}, "sites": [["Ba", "4a", 0, 0.75, 0.125], ["Mo", "4b", 0, 0.25, 0.375], ["O", "16h", 0, 0.076, 0.2227]], "relaxed_in": "r²SCAN", "starting_structure": "a calculated one from the Open Quantum Materials Database"}, "ground_state": {"method": "r²SCAN", "program": "dft", "energy_above_hull_meV_per_atom": 35, "magnetic_order": "none"}, "notes_on_the_results": {"notes": ["Without the coupling, neither edge is a threefold level that lies clear of the other bands, so no split-off energy is given.", "The remaining notes are on the crystal's structure and ground state.", "The crystal lies 35 meV per atom above another structure of this formula, a measured one (COD 2300459) in space group I4_1/a."]}, "run_times": {"this_property": ["r²SCAN+SOC single point with band energies (12 atoms, 45 k-points, with a search for the band edges over many further k-points): 15 s on 16 vCPUs (AMD EPYC)."]}}